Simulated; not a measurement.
{"formula": "SrMgIn3", "space_group": "I-4m2", "property": "orbital make-up of the electronic states", "method": {"name": "r²SCAN, with Löwdin's projections of the states", "program": "our DFT code", "known_error": "In our tests on 61 crystals, our DFT code and VASP agreed within 0.05 eV on a centre and 1 point on a share nine times in ten, but another choice of orbitals often changes a share by 10 to 60% of itself, and typically moves a centre by 0.1 eV, or by 0.3 for an early metal's d and 0.7 for a metal's p."}, "notes": ["Our DFT code projects the states on free atoms' orbitals, made orthogonal by Löwdin's method, and our own script averages over energy, so counts and shares are approximate.", "A shell's centre is the mean energy of the middle 80% of its filled states, over all its element's atoms, and its marks are the means around their 10% and 90% points. Its count includes its share of the bonds, so a formally empty shell has one too.", "Energies are from the Fermi level, and states are counted down to −17 eV. A shell may have gaps between its marks, so its centre is a mean and needn't be a level. Weight in a distant band can pull a mark far out, and the centre too.", "Densities of states are of both spins, and are converged to about 5%, except beside narrow peaks and in dips. Those at the Fermi level are averaged over about 0.1 eV, so beside a steep edge they take in its tail.", "The rest of the states lies in shells that aren't named, such as most elements' outer s, or in no orbital, as between the atoms. Most metals' empty p shells aren't projected on, so their neighbours' counts and shares take in part of that weight.", "The empty d shell of Sr is projected on for the shares, and not for the counts.", "The d shell of Sr is wide enough to take in part of the neighbours' states, so its weight at the Fermi level can be too high.", "These states are calculated without spin–orbit coupling, which would split In 5p."], "caution": "The crystal's structure or ground state is in some doubt; see the notes after the results.", "values": {"filled_shells": {"In 5s": {"electrons_per_atom": 1.2, "centre_eV": -6.08, "lower_mark_eV": -8.3, "upper_mark_eV": -2.5}, "In 5p": {"electrons_per_atom": 2.7, "centre_eV": -2.58, "lower_mark_eV": -6.4, "upper_mark_eV": -0.7}}, "states_at_the_fermi_level_per_eV_per_atom": 0.23, "mean_states_per_eV_per_atom_in_ranges_from_the_fermi_level": {"−1.5 to 0 eV": 0.42, "−0.3 to 0 eV": 0.23, "0 to 0.3 eV": 0.25, "0 to 1.5 eV": 0.37}, "shares_at_the_fermi_level_percent": {"In 5p": 60, "Sr 4d": 23, "In 5s": 8, "the rest": 9}, "states_at_the_fermi_level_per_eV_per_atom_of_its_element": {"Sr 4d": 0.27, "In 5s": 0.032, "In 5p": 0.24}}, "structure": {"cell": {"a": 4.7, "c": 12.64}, "sites": [["Sr", "2a", 0, 0, 0], ["Mg", "2c", 0, 0.5, 0.25], ["In", "2d", 0, 0.5, 0.75], ["In", "4e", 0, 0, 0.389]], "relaxed_in": "r²SCAN", "starting_structure": "a calculated one from the Materials Project"}, "ground_state": {"method": "r²SCAN", "program": "our DFT code", "energy_above_hull_meV_per_atom": 0, "magnetic_order": "none"}, "notes_on_the_results": {"notes": ["Within 1.5 eV of the Fermi level the density of states, per eV and atom and averaged over about 0.1 eV, is highest (0.69) at −1.40 eV. Within 1.5 eV of the Fermi level it is lowest (0.23) at +0.30 eV.", "The remaining notes are on the crystal's structure and ground state.", "Learned potentials relaxed some other structures of this formula and put them higher, and DFT didn't calculate them, so one may still be lower."]}, "run_times": {"this_property": ["Our DFT code, r²SCAN single point with density of states, 2 runs (5 atoms, 8×8×8 k-mesh, 15×15×15 k-mesh for the density of states): 32 to 42 s each on 4 vCPUs (AMD EPYC).", "Of these, the runs added for the analysis of the shells used 2.1 vCPU-minutes.", "Of these, the runs added for the analysis of the Fermi level used 2.8 vCPU-minutes."]}}